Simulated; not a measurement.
{"formula": "Sr2Ti7O16", "space_group": "R-3", "property": "dielectric response", "method": {"name": "r²SCAN perturbation theory, at 0 K", "program": "dft", "known_error": "In our tests against measurements, in r²SCAN, electronic permittivities over 5, in transition metals' compounds, were typically 16% too high (12 crystals), and static ones over 40 were from 6 to 130% too high, the largest worst (8, mostly measured at room temperature)."}, "notes": ["The indices and the reflectance, at normal incidence, hold well below the gap and above the vibrations, and the polarisability is by Clausius and Mossotti's relation. A single permittivity is a mean over directions, and the single index and the reflectance follow from the mean electronic permittivity. The principal indices are listed lowest first, and the birefringence is their spread.", "Tensors have x along a and y in the plane of a and b, and a Born tensor is that of the atom at its site's listed position, with a row for each direction of the field. An element's sites are numbered in the structure's order.", "The listed frequencies are harmonic, at Γ and transverse, with each degenerate set given once. Stability away from Γ wasn't calculated.", "The remaining notes are on the crystal's structure and ground state.", "The gap in r²SCAN is typically 20 to 30% too narrow, by our tests."], "structure": {"cell": {"a": 6.094, "c": 25.025}, "sites": [["Sr", "6c", 0, 0, 0.3333], ["Ti", "3a", 0, 0, 0], ["Ti", "18f", 0.0007, 0.3731, 0.8831], ["O", "6c", 0, 0, 0.2323], ["O", "6c", 0, 0, 0.4322], ["O", "18f", 0.0059, 0.2699, 0.9551], ["O", "18f", 0.0171, 0.2837, 0.1373]], "relaxed_in": "r²SCAN", "starting_structure": "a guess, made by putting other elements into a known structure and scaling its cell"}, "values": {"static_permittivity": 98.1, "electronic_permittivity": 6.22, "ionic_permittivity": 91.9, "refractive_index": 2.49, "principal_refractive_indices": [2.467, 2.467, 2.545], "birefringence": 0.079, "reflectance_below_the_gap": 0.183, "electronic_polarisability_Å3_per_formula_unit": 40.7, "static_permittivity_tensor": [[49.9, 0, 0], [0, 49.9, 0], [0, 0, 194]], "electronic_permittivity_tensor": [[6.08, 0, 0], [0, 6.08, 0], [0, 0, 6.48]], "born_charges_e": [{"site": "Sr", "mean": 2.55, "tensor": [[2.32, 0.01, 0], [-0.01, 2.32, 0], [0, 0, 3.02]]}, {"site": "Ti1", "mean": 7.14, "tensor": [[6.41, -0.13, 0], [0.13, 6.41, 0], [0, 0, 8.59]]}, {"site": "Ti2", "mean": 5.46, "tensor": [[5.58, 0.94, 0.61], [0.9, 5.1, -0.62], [0.32, -0.47, 5.7]]}, {"site": "O1", "mean": -2.94, "tensor": [[-3.59, 0.3, 0], [-0.3, -3.59, 0], [0, 0, -1.65]]}, {"site": "O2", "mean": -2.57, "tensor": [[-3.05, -0.35, 0], [0.35, -3.05, 0], [0, 0, -1.63]]}, {"site": "O3", "mean": -3.06, "tensor": [[-1.95, 0.58, -0.88], [0.54, -2.68, 1.39], [-0.9, 1.49, -4.55]]}, {"site": "O4", "mean": -2.6, "tensor": [[-3.03, -0.37, 0.25], [-0.36, -2.28, -0.02], [0.04, 0.05, -2.5]]}], "infrared_active_frequencies_cm-1": [71, 124, 133, 204, 225, 226, 281, 281, 302, 327, 330, 349, 370, 382, 429, 442, 479, 480, 502, 523, 529, 608, 661, 713], "permittivity_that_each_adds": [50.4, 12.6, 3.24, 1.81, 6.84, 2.28, 1.51, 0.94, 7.91, 0.35, 0.74, 0.02, 1.31, 0.65, 0.16, 0.31, 0.41, 0.04, 0.01, 0.06, 0.01, 0.28, 0.0, 0.01], "other_optical_frequencies_cm-1": [146, 166, 171, 205, 207, 254, 255, 293, 313, 337, 349, 358, 395, 406, 430, 472, 480, 519, 521, 553, 605, 609, 741, 788], "highest_polar_longitudinal_frequency_cm-1": 762}, "ground_state": {"method": "r²SCAN", "program": "dft", "energy_above_hull_meV_per_atom": 69, "magnetic_order": "none"}, "notes_on_the_results": {"notes": ["Of the 91.9 that the ions add to the mean permittivity, 50.4 comes from the vibration at 71 cm⁻¹ (kinetic energy 69% Ti, 18% O and 13% Sr), 12.6 from that at 124 cm⁻¹ (76% Ti and 15% O) and 7.91 from that at 302 cm⁻¹ (61% O and 36% Ti). The polar vibrations' mean frequency, weighted by what each adds and taken over inverse squares, is 89 cm⁻¹.", "The lowest optical vibration's kinetic energy is 69% Ti, 18% O and 13% Sr, and the highest one's 90% O.", "The structure's symmetry forbids piezoelectricity."]}, "run_times": {"this_property": ["r²SCAN DFPT Γ-point phonons, permittivity and Born charges with their ground state (25 atoms, 49 k-points, further k-points of its own for the field's response): 58 s on 16 vCPUs (AMD EPYC).", "r²SCAN DFPT Γ-point phonons with their ground state (25 atoms, 196 k-points): 2.4 min on 16 vCPUs (AMD EPYC).", "Together these used 54 vCPU-minutes."]}}